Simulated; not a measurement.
{"formula": "La6TeBr8", "space_group": "R-3", "property": "one free layer's structure and bands, and the energy to peel it off the crystal", "method": {"name": "r²SCAN+rVV10", "program": "dft", "known_error": "In our tests its exfoliation energies lay within the wide scatter of measurements for three crystals and 35% under the one measurement for a fourth, and of gapless layers only graphene has been compared, whose work function it put 0.3 eV too low."}, "notes": ["The layer's values leave out spin–orbit coupling.", "The shortest contact between the crystal's layers is Br–Br.", "The layer was relaxed with about 14 Å of vacuum between its images, keeping its symmetry, and wasn't tested for distortions or unstable vibrations. Its cell is converged to about 0.3% by its stress, with any steps made between relaxations in fixed cells.", "The space group and the ground state are the bulk crystal's, as are the sizes of the errors in the later notes, though their warnings about the method hold for the layer too."], "structure": {"free_layer": {"layer_group_in_its_standard_setting": "p-31m", "cell": {"a": 7.431, "b": 7.431, "gamma": 120.0}, "columns": ["element", "x", "y", "height_Å"], "atoms": [["La", 0.0, 0.653, -1.745], ["La", 0.347, 0.347, -1.745], ["La", 0.653, 0.0, -1.745], ["La", 0.0, 0.347, 1.745], ["La", 0.347, 0.0, 1.745], ["La", 0.653, 0.653, 1.745], ["Te", 0.0, 0.0, 0.0], ["Br", 0.0, 0.3237, -3.581], ["Br", 0.3237, 0.0, -3.581], ["Br", 0.6763, 0.6763, -3.581], ["Br", 0.3333, 0.6667, 0.0], ["Br", 0.6667, 0.3333, 0.0], ["Br", 0.0, 0.6763, 3.581], ["Br", 0.3237, 0.3237, 3.581], ["Br", 0.6763, 0.0, 3.581]], "relaxed_in": "r²SCAN+rVV10"}, "bulk_crystal": {"cell": {"a": 7.464, "c": 30.187}, "sites": [["La", "18f", -0.0031, 0.3452, 0.0575], ["Te", "3a", 0, 0, 0], ["Br", "6c", 0, 0, 0.3342], ["Br", "18f", 0.0027, 0.6781, 0.1175]], "relaxed_in": "r²SCAN+rVV10", "starting_structure": "a calculated one from the Alexandria database"}}, "values": {"exfoliation_energy_meV_per_Å2": 13.4, "exfoliation_energy_meV_per_atom": 43, "layer_band_gap_eV": 0.0, "layer_states_at_fermi_level_per_eV_per_atom": 0.48, "layer_work_function_eV": 3.77, "layer_magnetic_order": "none", "layer_thickness_between_outermost_nuclei_Å": 7.16, "layer_strain_when_freed_percent": -0.4, "layer_spacing_in_the_crystal_Å": 10.06, "shortest_contact_between_layers_Å": 3.85}, "ground_state": {"method": "r²SCAN+rVV10", "program": "dft", "energy_above_hull_meV_per_atom": 69, "magnetic_order": "none"}, "run_times": {"this_property": ["r²SCAN+rVV10 single point, 11 runs (15 atoms): from 5 s (64 k-points, cell with vacuum) to 83 s (448 k-points) on 16 vCPUs, summing to 7.7 min.", "r²SCAN+rVV10 relaxation in a fixed cell, 3 runs (15 atoms, 64 k-points, cell with vacuum, 4 steps): 21 to 26 s each on 16 vCPUs (Intel Xeon), summing to 70 s.", "r²SCAN+rVV10 single point with band energies (15 atoms, 64 k-points, bands at 46 k-points, cell with vacuum): 37 s on 16 vCPUs (Intel Xeon).", "Together these used 2.5 vCPU-hours."]}}